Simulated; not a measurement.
{"formula": "Ca2ZnMoO6", "space_group": "P2_1/c", "property": "spin–orbit splittings at the band edges", "method": {"name": "r²SCAN with spin–orbit coupling", "program": "dft", "known_error": "In our tests on 11 semiconductors with no atom heavier than tellurium, r²SCAN's split-off energies were typically 5% under the measured ones (in Carrier and Wei, arXiv:cond-mat/0403409), while its gaps are usually too narrow, and its spin splittings have had only one test against measurement (Sakano et al., arXiv:1205.3005)."}, "notes": ["The bands, and so the gap, were made self-consistent with spin–orbit coupling, with no atom moved.", "The crystal has an inversion, which with time reversal keeps every level twofold, so no band's spins are split.", "Coordinates of k are in the reciprocal axes of the conventional cell.", "The remaining notes are on the crystal's structure and ground state.", "The gap in r²SCAN is typically 20 to 30% too narrow, by our tests."], "structure": {"cell": {"a": 5.393, "b": 5.59, "c": 9.36, "beta": 124.9}, "sites": [["Ca", "4e", 0.2341, 0.0569, 0.7476], ["Zn", "2a", 0, 0, 0], ["Mo", "2d", 0.5, 0, 0.5], ["O", "4e", 0.1667, 0.1906, 0.4546], ["O", "4e", 0.2618, 0.716, 0.4483], ["O", "4e", 0.3533, 0.03, 0.2599]], "relaxed_in": "r²SCAN", "starting_structure": "a calculated one from the Alexandria database"}, "values": {"r²SCAN_gap_without_the_coupling_eV": 2.65, "r²SCAN_gap_with_the_coupling_eV": 2.64, "valence_top_at": "zone-boundary point k = (0.5, 0, 0)", "conduction_bottom_at": "Γ", "valence_spin_splitting_meV": 0, "valence_spin_splitting_coefficient_α_eV_Å": 0, "conduction_spin_splitting_meV": 0, "conduction_spin_splitting_coefficient_α_eV_Å": 0}, "ground_state": {"method": "r²SCAN", "program": "dft", "energy_above_hull_meV_per_atom": 33, "magnetic_order": "none"}, "notes_on_the_results": {"notes": ["Without the coupling, neither edge is a threefold level that lies clear of the other bands, so no split-off energy is given."]}, "run_times": {"this_property": ["r²SCAN+SOC single point with band energies (20 atoms, 36 k-points, with a search for the band edges over many further k-points): 22 s on 16 vCPUs (AMD EPYC)."]}}